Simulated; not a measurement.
{"formula": "YSc3O6", "space_group": "P2_1/m", "property": "dielectric response", "method": {"name": "r²SCAN perturbation theory, at 0 K", "program": "dft", "known_error": "In our tests against measurements, in r²SCAN, electronic permittivities under 5, in transition metals' compounds, were typically 10% off (4 crystals), and static ones under 20 were 4% off (85, mostly measured at room temperature)."}, "notes": ["The indices and the reflectance, at normal incidence, hold well below the gap and above the vibrations, and the polarisability is by Clausius and Mossotti's relation. A single permittivity is a mean over directions, and the single index and the reflectance follow from the mean electronic permittivity. The principal indices are listed lowest first, and the birefringence is their spread.", "Tensors have x along a and y in the plane of a and b, and a Born tensor is that of the atom at its site's listed position, with a row for each direction of the field. An element's sites are numbered in the structure's order.", "The listed frequencies are harmonic, at Γ and transverse, with each degenerate set given once. Stability away from Γ wasn't calculated.", "The remaining notes are on the crystal's structure and ground state.", "The gap in r²SCAN is typically 20 to 30% too narrow, by our tests."], "caution": "Some of these results are doubtful; see the notes after them.", "structure": {"cell": {"a": 8.65, "b": 3.183, "c": 8.791, "beta": 108.04}, "sites": [["Y", "2e", 0.0567, 0.25, 0.1948], ["Sc", "2e", 0.1676, 0.25, 0.5907], ["Sc", "2e", 0.4519, 0.25, 0.3308], ["Sc", "2e", 0.677, 0.25, 0.0091], ["O", "2e", 0.1179, 0.25, 0.9559], ["O", "2e", 0.3975, 0.25, 0.5584], ["O", "2e", 0.465, 0.25, 0.102], ["O", "2e", 0.7219, 0.25, 0.7703], ["O", "2e", 0.7949, 0.25, 0.2573], ["O", "2e", 0.9243, 0.25, 0.5924]], "relaxed_in": "r²SCAN", "starting_structure": "a calculated one from the Alexandria database"}, "values": {"static_permittivity": 19.8, "electronic_permittivity": 4.51, "ionic_permittivity": 15.3, "refractive_index": 2.12, "principal_refractive_indices": [2.08, 2.131, 2.162], "birefringence": 0.082, "reflectance_below_the_gap": 0.13, "electronic_polarisability_Å3_per_formula_unit": 14.8, "static_permittivity_tensor": [[18.2, 0, 0.3], [0, 22.4, 0], [0.3, 0, 19.0]], "electronic_permittivity_tensor": [[4.34, 0, 0.05], [0, 4.68, 0], [0.05, 0, 4.53]], "born_charges_e": [{"site": "Y", "mean": 3.78, "tensor": [[3.74, 0, -0.14], [0, 3.81, 0], [-0.2, 0, 3.78]]}, {"site": "Sc1", "mean": 3.83, "tensor": [[3.83, 0, -0.01], [0, 4.25, 0], [0.07, 0, 3.41]]}, {"site": "Sc2", "mean": 3.9, "tensor": [[3.14, 0, 0.24], [0, 4.14, 0], [0.02, 0, 4.41]]}, {"site": "Sc3", "mean": 3.7, "tensor": [[3.64, 0, 0.1], [0, 3.69, 0], [0.27, 0, 3.77]]}, {"site": "O1", "mean": -2.48, "tensor": [[-2.38, 0, -0.21], [0, -2.71, 0], [-0.21, 0, -2.34]]}, {"site": "O2", "mean": -2.65, "tensor": [[-2.99, 0, -0.01], [0, -2.5, 0], [0.03, 0, -2.47]]}, {"site": "O3", "mean": -2.49, "tensor": [[-2.39, 0, 0.23], [0, -2.49, 0], [0.17, 0, -2.6]]}, {"site": "O4", "mean": -2.51, "tensor": [[-2.58, 0, -0.28], [0, -2.82, 0], [-0.16, 0, -2.14]]}, {"site": "O5", "mean": -2.55, "tensor": [[-1.84, 0, -0.01], [0, -2.72, 0], [0.05, 0, -3.08]]}, {"site": "O6", "mean": -2.53, "tensor": [[-2.18, 0, 0.08], [0, -2.66, 0], [-0.04, 0, -2.74]]}], "infrared_active_frequencies_cm-1": [93, 136, 153, 155, 173, 208, 256, 264, 279, 288, 294, 301, 343, 345, 348, 374, 396, 408, 414, 429, 452, 460, 510, 585, 610, 617, 645], "permittivity_that_each_adds": [0.09, 0.03, 0.06, 0.04, 0.11, 0.45, 0.26, 1.19, 1.03, 2.79, 4.0, 1.09, 1.09, 0.07, 0.2, 1.14, 0.05, 0.62, 0.25, 0.13, 0.21, 0.33, 0.01, 0.01, 0.02, 0.02, 0.05], "other_optical_frequencies_cm-1": [120, 137, 161, 171, 180, 205, 209, 228, 257, 267, 293, 325, 325, 350, 351, 364, 365, 379, 406, 417, 444, 453, 472, 494, 495, 514, 545, 587, 665, 681], "highest_polar_longitudinal_frequency_cm-1": 718}, "ground_state": {"method": "r²SCAN", "program": "dft", "energy_above_hull_meV_per_atom": 42, "magnetic_order": "none"}, "notes_on_the_results": {"notes": ["The k-mesh may be coarse for the vibrations. It wasn't refined further, since a small error in their forces would change the static permittivity by under 4%.", "Of the 15.3 that the ions add to the mean permittivity, 4.00 comes from the vibration at 294 cm⁻¹ (kinetic energy 81% O and 12% Sc) and 2.79 from that at 288 cm⁻¹ (79% O and 17% Sc). The lowest vibration that adds 0.1 or more is at 173 cm⁻¹ (68% Sc, 19% Y and 13% O), and adds 0.11. The polar vibrations' mean frequency, weighted by what each adds and taken over inverse squares, is 295 cm⁻¹. That leaves out those under 136 cm⁻¹, which together add only 0.09.", "The lowest optical vibration's kinetic energy is 47% Sc, 34% Y and 19% O, and the highest one's 85% O and 13% Sc.", "The structure's symmetry forbids piezoelectricity."]}, "run_times": {"this_property": ["r²SCAN DFPT Γ-point phonons, permittivity and Born charges with their ground state (20 atoms, 48 k-points, 48-point k-mesh for the density and further k-points of its own for the field's response): 5 s on one H100 GPU."]}}